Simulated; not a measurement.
{"formula": "C13H17BrO3", "space_group": "P2_1", "property": "Bader charges", "method": {"name": "r²SCAN+rVV10, with Bader's analysis of the density", "program": "our DFT code", "known_error": "In our tests on over 100 crystals, our DFT code's and VASP's mean charges of an element differed by 0.01 e in the median, and by about 0.3 e at most, in perchlorates, where our DFT code's match a calculation with all the electrons."}, "notes": ["Sites are numbered by element in the order of the structure's list, and are given only where an element's atoms differ by 0.05 e or more.", "A Bader charge is not an oxidation state: in a salt it's usually smaller, and in an alloy it also counts how the atoms share the space.", "Our own script averages the atoms' charges, and gives any maximum of the density on a bond between two like atoms of a non-metal or metalloid to those atoms.", "The remaining notes are on the crystal's structure and ground state.", "In a crystal of molecules, the gap in r²SCAN+rVV10 was typically 35 to 45% narrower than by G₀W₀ in our tests."], "caution": "The crystal's structure or ground state is in some doubt; see the notes after the results.", "values": {"mean_charges_e": {"C": 0.09, "H": 0.14, "O": -1.18, "Br": -0.11}, "charges_of_unlike_sites_e": {"C1": 0.0, "C2": -0.03, "C3": -0.14, "C4": 0.5, "C5": -0.03, "C6": 0.48, "C7": 0.01, "C8": 0.0, "C9": 0.54, "C10": -0.08, "C11": 0.05, "C12": -0.03, "C13": -0.05, "H1": 0.63, "H2": 0.06, "H3": 0.59, "H4": 0.08, "H5": 0.01, "H6": 0.0, "H7": 0.05, "H8": 0.04, "H9": 0.62, "H10": 0.01, "H11": 0.01, "H12": 0.07, "H13": 0.04, "H14": 0.04, "H15": 0.06, "H16": 0.08, "H17": 0.04}, "mean_basin_volumes_Å3": {"C": 9.7, "H": 5.7, "O": 15.7, "Br": 37.3}}, "structure": {"cell": {"a": 6.365, "b": 7.522, "c": 14.049, "beta": 111.09}, "sites": [["C", "2a", 0.0432, 0, -0.0307], ["C", "2a", 0.1321, 0.0289, 0.8939], ["C", "2a", 0.1686, 0.0503, 0.069], ["C", "2a", 0.204, 0.3094, 0.5782], ["C", "2a", 0.3727, 0.4195, 0.3341], ["C", "2a", 0.3169, 0.4715, 0.6383], ["C", "2a", 0.3442, 0.1071, 0.9164], ["C", "2a", 0.3781, 0.1302, 0.0941], ["C", "2a", 0.3807, 0.175, 0.5721], ["C", "2a", 0.386, 0.0646, 0.7467], ["C", "2a", 0.4824, 0.5943, 0.3215], ["C", "2a", 0.4631, 0.1588, 0.0171], ["C", "2a", 0.447, 0.1359, 0.8402], ["H", "2a", -0.0115, 0.2621, 0.439], ["H", "2a", 0.0344, 0.9907, 0.8162], ["H", "2a", 0.0187, 0.5433, 0.6401], ["H", "2a", 0.1213, 0.4398, 1.0487], ["H", "2a", 0.0998, 0.2449, 0.6164], ["H", "2a", 0.2694, 0.3663, 0.2598], ["H", "2a", 0.2685, 0.4365, 0.3805], ["H", "2a", 0.2446, 0.9723, 0.7198], ["H", "2a", 0.1637, 0.9798, 0.5159], ["H", "2a", 0.3487, 0.6901, 0.2832], ["H", "2a", 0.5008, 0.3203, 0.3714], ["H", "2a", 0.3735, 0.7215, 0.9641], ["H", "2a", 0.4299, 0.4303, 0.714], ["H", "2a", 0.4048, 0.7214, 0.1348], ["H", "2a", 0.4167, 0.5368, 0.5993], ["H", "2a", 0.474, 0.1708, 0.1716], ["H", "2a", 0.4989, 0.2449, 0.5446], ["O", "2a", 0.0613, 0.3668, 0.4792], ["O", "2a", 0.1612, 0.6004, 0.6495], ["O", "2a", 0.2777, 1.0444, 0.497], ["Br", "2a", 0.0431, 0.0135, 0.1717]], "relaxed_in": "r²SCAN+rVV10", "starting_structure": "a measured one from the Crystallography Open Database"}, "ground_state": {"method": "r²SCAN+rVV10", "program": "our DFT code", "energy_above_hull_meV_per_atom": 189, "magnetic_order": "none"}, "notes_on_the_results": {"notes": ["The remaining notes are on the crystal's structure and ground state.", "The crystal's relaxation moved far from the starting structure.", "Its cell's a ends 10% longer than in the measured structure from which it began, which is beyond the usual error."]}, "run_times": {"this_property": ["Our DFT code, r²SCAN+rVV10 single point with Bader charges (68 atoms, 72 k-points): 49 s on 16 vCPUs (AMD EPYC)."]}}